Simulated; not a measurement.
{"formula": "AlVTe2O8", "space_group": "P2_1/c", "property": "the band gap in LAK, TASK, mTASK or HLE17, semilocal stand-ins for a hybrid", "method": {"name": "a meta-GGA made for gaps, starting from the crystal as relaxed in r²SCAN+rVV10", "program": "VASP 6.6.1", "settings": {"functional": "HLE17"}, "run_in": "HLE17", "in_general": "Each meta-GGA is self-consistent on the ground state's structure and magnetic order, without spin–orbit coupling. Against measured gaps, our mean signed errors for s–p semiconductors and for insulators over 4.5 eV were: TASK +0.1 and −0.5 eV, mTASK +0.4 and +0.5, LAK −0.2 and −2.4, HLE17 −0.3 and −1.7, and r²SCAN −0.6 and −2.5. All were low for oxides with empty d shells, and TASK averaged −0.7 in oxides and fluorides. VASP gives the levels, and our own scripts find the band edges. Any check in GPAW calls Libxc through a wrapper of our own for LAK and HLE17, and makes some of its PAW files afresh.", "caveats": ["HLE17's authors scaled its exchange and correlation empirically, partly to match semiconductors' measured band gaps, and this crystal may have been among those used."]}, "structure": {"cell": {"a": 7.846, "b": 4.8, "c": 17.574, "beta": 113.23}, "sites": [["Al", "4e", 0.011, 0.2498, 0.1758], ["V", "4e", 0.2766, 0.2272, 0.4288], ["Te", "4e", 0.205, 0.6723, 0.0675], ["Te", "4e", 0.3339, 0.7373, 0.7796], ["O", "4e", 0.0332, 0.0798, 0.5796], ["O", "4e", 0.0989, 0.0449, 0.9008], ["O", "4e", 0.0991, 0.5689, 0.2501], ["O", "4e", 0.2226, 0.5675, 0.8624], ["O", "4e", 0.2342, 0.0769, 0.2148], ["O", "4e", 0.3335, 0.1094, 0.5336], ["O", "4e", 0.3738, 0.6116, 0.1795], ["O", "4e", 0.4522, 0.1234, 0.9196]], "relaxed_in": "r²SCAN+rVV10", "starting_structure": "a measured one from the Crystallography Open Database"}, "values": {"band_gap_in_HLE17_in_eV": 2.73, "excess_of_the_least_direct_gap_over_the_band_gap_in_HLE17_in_eV": 0.01}, "notes_on_the_results": {"notes": ["Band gap in HLE17, by VASP, on the structure that r²SCAN+rVV10 gave: 2.73 eV, indirect, from a point near k = (0.33, 0, −0.5) to the zone-boundary point k = (0.5, 0, 0). At their nearest, the two edges' k-points lie 0.19 Å⁻¹ apart. The least direct gap is 2.74 eV, at the zone-boundary point k = (0.5, 0, 0). Here k is in the reciprocal axes of the conventional cell.", "Band gap in r²SCAN+rVV10 itself, by our DFT code in the ground state: 2.94 eV, indirect, from a point near k = (0, 0.29, 0) to the zone-boundary point k = (0.5, 0, −0.5)."]}, "run_times": {"this_calculation": ["VASP, HLE17 ground state and band-edge search (48 atoms, 18 k-points): 75 min on 16 vCPUs (AMD EPYC)."]}}